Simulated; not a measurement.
{"formula": "Nb2AlC", "space_group": "P6_3/mmc", "property": "the optical frequencies, with the atoms that move in each", "method": {"name": "lattice dynamics at Γ, starting from the crystal as relaxed in r²SCANh", "program": "our DFT code", "run_in": "r²SCANh", "as_run": ["Our DFT code calculated the vibrations at Γ from displacements in r²SCANh, for the relaxed crystal. No second code here has checked a metal's vibrations in a hybrid."], "in_general": "The harmonic frequencies at the zone centre of the primitive cell are calculated in the ground state's own method and magnetic order, for a metal or an insulator. They leave out the longitudinal shift, anharmonicity and the rest of the zone, so they can't show that a crystal is stable. Against 15 or more crystals' measurements, r²SCAN's and HSE06's highest frequency was typically 2 or 3% off, more if soft. Our DFT code gives the force constants, or VASP the forces on displaced atoms, from which our own scripts take them. The scripts impose the crystal's symmetry and the acoustic sum rule, and find the modes."}, "notes": ["Our DFT code calculated the vibrations at Γ from displacements in r²SCANh, for the relaxed crystal. No second code here has checked a metal's vibrations in a hybrid."], "structure": {"cell": {"a": 3.1, "c": 13.907}, "sites": [["Nb", "4f", "1/3", "2/3", 0.5892], ["Al", "2c", "1/3", "2/3", 0.25], ["C", "2a", 0, 0, 0]], "relaxed_in": "r²SCANh", "starting_structure": "a calculated one from the Materials Project"}, "values": {"lowest_optical_vibration_at_Γ_in_cm⁻¹": 87, "highest_vibration_at_Γ_without_the_longitudinal_shift_in_cm⁻¹": 644}, "notes_on_the_results": {"notes": ["Optical vibrations at Γ in cm⁻¹, each with the element that has the largest share of its kinetic energy: 87 (×2, 94% Nb), 126 (94% Nb), 146 (×2, 57% Nb), 177 (×2, 100% Nb), 188 (×2, 88% Al), 195 (×2, 57% Al), 212 (87% Nb), 256 (100% Nb), 330 (87% Al), 355 (88% Al), 620 (94% C), 623 (94% C), 644 (×2, 94% C), 644 (×2, 94% C).", "Each element's frequency in cm⁻¹, if one of its atoms moved in every primitive cell, all in step, with the other atoms held, as a root mean square over sites and directions: Nb 189, Al 237 and C 619. That leaves out the forces between an atom and its own copies, the nearest 3.1 Å away, so an atom that moved alone could be far faster. The root mean square of all the frequencies at Γ, with the three acoustic ones as zero, is 357 cm⁻¹."]}, "run_times": {"this_calculation": ["Our DFT code, r²SCANh finite-difference Γ-point phonons with their ground state (8 atoms, 1,024 k-points): 21 min on 32 vCPUs (Intel Xeon).", "Our DFT code, r²SCAN single point with band energies (8 atoms, 507 k-points, bands at 164 k-points): 17 s on 4 vCPUs (Intel Xeon).", "Together these used 11 vCPU-hours."]}}